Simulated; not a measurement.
{"formula": "SrPtF6", "space_group": "P-31c", "property": "large polarons", "method": {"name": "r²SCAN, by Fröhlich's model and Feynman's solution of it, from the band masses, the Born charges and the vibrations at Γ", "program": "dft", "known_error": "In our tests on six simple semiconductors and halides, the electrons' coupling lay within 20% of the value that follows from measurements in five (listed by Devreese, arXiv:cond-mat/0004497) and was half of it in CuCl (whose measured phonon we took from memory), and holes, edges of d or f bands and compounds of Pb, Bi or Po weren't tested."}, "notes": ["Spin–orbit coupling is left out. Where an edge is made of the levels of Pt, other than s levels, it can change that carrier's mass severalfold, and the other values change with the mass.", "Masses are in electron masses, at the polar phonons' energy from each band edge, and α is the Fröhlich coupling. The model leaves out short-range forces, which can trap a carrier whatever its α.", "The remaining notes are on the crystal's structure and ground state.", "In our tests on compounds of Rh, Ir, Pd, Pt or Au with oxygen or a halogen, the gap in r²SCAN was typically 30 to 50% narrower than HSE06's, which may itself be too wide.", "With spin–orbit coupling a gap in r²SCAN is usually too narrow, so it needn't be nearer the real one than the gap without."], "caution": "The crystal's structure or ground state is in some doubt; see the notes after the results.", "structure": {"cell": {"a": 5.304, "c": 10.307}, "sites": [["Sr", "2c", "1/3", "2/3", 0.25], ["Pt", "2b", 0, 0, 0], ["F", "12i", 0.0259, 0.3066, 0.6118]], "relaxed_in": "r²SCAN", "starting_structure": "a calculated one from the Alexandria database"}, "values": {"electron_frohlich_coupling": 9.79, "electron_polaron_binding_meV": null, "electron_polaron_mass_m_e": null, "hole_frohlich_coupling": 12.5, "hole_polaron_binding_meV": null, "hole_polaron_mass_m_e": null, "mean_longitudinal_polar_phonon_meV": 37}, "ground_state": {"method": "r²SCAN", "program": "dft", "energy_above_hull_meV_per_atom": 36, "magnetic_order": "none"}, "notes_on_the_results": {"notes": ["ε∞ is 2.36 and ε₀ is 4.87, and 1/ε∞ − 1/ε₀, as a mean over directions, is 0.218. The longitudinal polar modes that screen most lie between 19 and 78 meV. One mean stands for them only roughly.", "Electrons, at M: the conductivity mass is 4.6, and α uses ⟨√m⟩² = 4.9. Summed over the polar modes, α is 9.79, and with a mean phonon of 37 meV the length √(ħ/2mω) is 4.6 Å. The polaron is bound by 478 meV, and its mass is 670. With the band's anisotropy, the coupling adds to the polaron's mass, to first order, as α = 12.66 would in a round band. By direction and band, the masses run from about 1.8 to 17 or more, so one mass stands for them only roughly. The polaron's binding and mass count as no value, since so strongly coupled a carrier may well trap itself and hop, which a large polaron's model doesn't describe.", "Holes, at M: the conductivity mass is 7.4, and α uses ⟨√m⟩² = 8.0. Summed over the polar modes, α is 12.50, and with a mean phonon of 36 meV the length √(ħ/2mω) is 3.6 Å. The polaron is bound by 709 meV, and its mass is 4300. With the band's anisotropy, the coupling adds to the polaron's mass, to first order, as α = 16.86 would in a round band. By direction and band, the masses run from about 3.3 to 45 or more, so one mass stands for them only roughly. The polaron's binding and mass count as no value, since so strongly coupled a carrier may well trap itself and hop, which a large polaron's model doesn't describe.", "Each band within 0.12 eV of an edge is calculated out to 0.4 Å⁻¹ from it, and interpolated smoothly between the calculated directions. The conductivity mass is from the carriers' mean squared speed in those bands, by Boltzmann's weights. Their kT is set to two fifths of the phonons' energy, so that a parabolic band's current would be carried at that energy.", "For the coupling and the range of masses, a band is taken as a parabola in each direction, which understates α and the polaron's mass where it flattens further out. Where it doesn't reach the phonons' energy, the parabola is fitted where it comes nearest to that, and is rough. In the coupling, a split-off band counts by its Boltzmann factor at 300 K, or is left out if it's over 0.04 eV away and flat in some direction. A polaron's mass is the conductivity mass times the factor that Feynman's whole solution gives for the ellipsoid that best fits its band.", "The remaining notes are on the crystal's structure and ground state.", "The crystal lies 36 meV per atom above another structure of this formula, one from our own calculations in space group R-3."]}, "run_times": {"this_property": ["r²SCAN DFPT Γ-point phonons, permittivity and Born charges with their ground state (16 atoms, 48 k-points, further k-points of its own for the field's response): 26 s on 16 vCPUs (AMD EPYC).", "r²SCAN single point with band energies (16 atoms, 48 k-points, bands at 98 k-points): 9 s on 16 vCPUs (AMD EPYC).", "Together these used 9.3 vCPU-minutes."]}}